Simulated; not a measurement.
{"formula": "Nb3VMn4", "space_group": "P4/mmm", "property": "optical response and colour of a metal", "method": {"name": "r²SCAN", "program": "dft", "known_error": "In our tests on 21 metals, its reflectance near 633 nm missed the measured one by 4 percentage points in the median, but by 19 to 28 in copper, TiN and AuAl₂, and in an earlier test by 38 in VN."}, "notes": ["The spectrum is that of independent particles, without local fields or spin–orbit coupling. The free electrons' damping isn't calculated, but taken as 0.1 eV. The transitions between bands are smeared by 0.1 eV, and their lifetimes, which would smooth peaks and dips, are left out.", "A reflectance is a flat surface's at normal incidence, and the colour is that of its mirror reflection in daylight. They and ε are means over polarisations. The film is free-standing and has that mean ε, and the sunlight is AM1.5G. The sphere is far smaller than the wavelength, and a value for a range is a mean over photon energy.", "These are the figures of the magnetic order that is given, and can change much with that order. The plasma energy and colour can be far off if the moments are false.", "The lowest plasmon is taken as the first energy at which ε₁ rises through zero with an ε₂ under 2, or under 5 if that zero is sharp. The strongest peak of energy loss can lie far higher. Over 8 eV ε₁ often grazes zero, so the plasmon can be many eV wide, and another zero could have counted. Its energy hasn't been tested against measurement.", "The remaining notes are on the crystal's structure and ground state.", "r²SCAN can give a metal moments that are too large, or that the real one lacks, and can choose the wrong order."], "values": {"unscreened_plasma_energy_of_free_electrons_eV": 4.06, "least_unscreened_plasma_energy_over_polarisations_eV": 3.12, "polarisation_of_plasmon_and_onset": "across c", "lowest_plasmon_eV": 11.74, "interband_onset_eV": null, "reflectance_percent": {"450 nm": 58, "550 nm": 58, "633 nm": 59, "650 nm": 59}, "permittivity_at_633_nm": {"ε1": 6.0, "ε2": 32}, "interband_ε2": {"0.5 eV": 55, "0.75 eV": 39, "1 eV": 35, "1.25 eV": 33, "1.5 eV": 35, "2 eV": 32, "3 eV": 25, "5 eV": 14}, "colour_CIELAB": {"L*": 81, "a*": 0, "b*": 0, "C*": 0}, "sunlight_absorbed_by_an_opaque_piece_percent": 40, "daylight_through_a_10_nm_film_percent": 14, "width_of_hyperbolic_range_eV": 0.0, "absorption_of_a_small_sphere_in_water_um2_per_um3": {"400 to 700 nm": 8.9, "700 to 1350 nm": 3.5}, "mean_interband_ε2_from_800_to_2500_nm": 38}, "structure": {"cell": {"a": 3.034, "c": 12.528}, "sites": [["Nb", "1a", 0, 0, 0], ["Nb", "2g", 0, 0, 0.2442], ["V", "1b", 0, 0, 0.5], ["Mn", "2h", 0.5, 0.5, 0.1227], ["Mn", "2h", 0.5, 0.5, 0.3829]], "relaxed_in": "r²SCAN", "starting_structure": "a calculated one from the Alexandria database"}, "ground_state": {"method": "r²SCAN", "program": "dft", "energy_above_hull_meV_per_atom": 76, "magnetic_order": "ferrimagnetic"}, "notes_on_the_results": {"notes": ["The free electrons' plasma energy is 4.06 eV (4.5 across c and 3.1 along c). The plasmon is given for light polarised across c, where the crystal conducts best. That polarisation's ε₁ first rises through zero at 0.88 eV, but with an ε₂ of 33 that is too damped to count as a plasmon. The lowest zero that is sharp, or has little loss, is the plasmon at 11.74 eV.", "For light polarised across c, the ε₂ of the transitions between bands is already over 1 at 0.3 eV, the lowest energy that is looked at, so no onset is given. A clear window, in which it stays under 1 just above the plasmon, is looked for only where the plasmon lies under 5 eV.", "At 633 nm, depending on the polarisation, it reflects 60% across c and 57% along c, a contrast of 3 points.", "The absorption of a small sphere of it in water has no strong, clear peak between 0.5 and 5 eV, but rises to 34 μm² per μm³ by 5 eV. The sphere's plasmon needs ε₁ near −3.5 and a small ε₂.", "From 0.46 eV to 0.88 eV, ε₁ is negative for one polarisation and positive for another, and that is the widest of several such stretches. But to count as hyperbolic it has to be larger in size than ε₂ in both, and no such range is 0.05 eV wide. Within that stretch it comes nearest at 0.71 eV, where ε is −17 + 38i across c and 17 + 59i along c."]}, "run_times": {"this_property": ["r²SCAN single point with independent-particle optics (8 atoms, 768 k-points, 192-point k-mesh for the optics, 134 bands, k·p interpolation between the k-points, spin-polarised): 2.1 min on 4 vCPUs (AMD EPYC)."]}}